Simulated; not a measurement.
{"formula": "FrCuF5", "space_group": "Immm", "property": "refractive index and optical absorption", "method": {"name": "r²SCAN by independent particles, moved to HSE06's gap, without excitons, local fields, phonons or spin–orbit coupling", "program": "dft", "known_error": "We have no test on magnets, and in our tests on 54 other crystals with direct gaps over 1.2 eV, it missed the refractive index measured below the gap by 3% on average."}, "notes": ["The onsets share the error of HSE06's gap. In our tests on 44 magnetic insulators of 3d metals, HSE06 missed the measured gap, mostly an edge of absorption, by 0.7 eV on average, and was usually too wide.", "The remaining notes are on the crystal's structure and ground state.", "Nearly all the compounds of Fr from which the hull is built are copies of like elements' compounds, so a missing competing phase is likelier than usual.", "r²SCAN can choose the wrong magnetic order, or give one to a crystal that really has none."], "caution": "Some of these results are doubtful; see the notes after them.", "structure": {"cell": {"a": 3.929, "b": 7.058, "c": 8.531}, "sites": [["Fr", "2a", 0, 0, 0], ["Cu", "2c", 0.5, 0.5, 0], ["F", "2d", 0.5, 0, 0.5], ["F", "8l", 0, 0.1772, 0.355]], "relaxed_in": "r²SCAN", "starting_structure": "a guess, made by putting other elements into another crystal's structure, with its cell estimated from like compounds, by learned potentials and a fit to DFT's volumes"}, "values": {"refractive_index_at_long_wavelengths": 2.15, "electronic_permittivity": 4.64, "refractive_index_at_589_nm": 2.75, "refractive_index_at_589_nm_by_polarisation": {"along a": 3.93, "along b": 1.91, "along c": 1.92}, "birefringence_at_long_wavelengths": 0.887, "birefringence_at_589_nm": 2.015, "abbe_number": null, "onset_of_direct_absorption_at_1_per_μm_eV": 2.57, "onset_above_band_gap_eV": 0.07, "onset_of_direct_absorption_at_10_per_μm_eV": 2.57, "direct_absorption_at_589_nm_per_μm": 0, "efficiency_of_an_ideal_solar_cell_0.5_μm_thick_by_direct_absorption_percent": 11.0}, "ground_state": {"method": "r²SCAN", "program": "dft", "energy_above_hull_meV_per_atom": 4, "magnetic_order": "antiferromagnetic"}, "notes_on_the_results": {"notes": ["Every transition is moved up by 1.78 eV, which makes the least direct gap 2.57 eV, as in HSE06. The band gap in HSE06 is 2.50 eV, and without phonons nothing is absorbed between the two.", "The transition across r²SCAN's least direct gap is allowed: its Kane energy 2|p|²/m is 1.28 eV, as a mean over polarisations (3.8 along a, 0.00 along b and 0.01 along c).", "Some polarisation reaches 1 per μm at 2.57 eV, and at 2.99 eV all of them do, a spread of 0.42 eV. By axis, it is first reached at 2.57 eV along a, 2.99 eV along b and 2.59 eV along c.", "Up to 10 eV, the mean ε₂, smoothed by 0.1 eV, has peaks of 18 at 2.6 eV, 3.1 at 4.3 eV and 4.9 at 5.9 eV.", "The mean index rises by 3.7240 from 656 to 486 nm, for an Abbe number of 0.5, which doesn't count, since the crystal absorbs at or near those wavelengths.", "Sunlight (AM1.5G) offers 6.2 mA/cm² above the band gap of 2.50 eV, of which a film 500 nm thick on a mirror, with no reflection at its front, absorbs 5.4 by direct transitions. With only the radiative loss of a perfect absorber with that gap, a film's efficiency would be 11.0%. That is as uncertain as the absorption near the edge.", "The shift exceeds the gap that it corrects, so the strength of the absorption near the edge is uncertain. Where that absorption is strong, the index is uncertain too, even at long wavelengths. In a magnet one shift for all transitions is crude, and those within an ion's own shell, which colour many such crystals, are missing.", "The remaining notes are on the crystal's structure and ground state.", "Without a U, the gap in r²SCAN of a compound with moments on an open d shell can be several times too narrow."]}, "run_times": {"this_property": ["HSE06 single point with band energies (14 atoms, 32 k-points, bands at 10 k-points, spin-polarised): 38 s on 32 vCPUs (Intel Xeon).", "r²SCAN single point with independent-particle optics, 2 runs (14 atoms, 432 k-points, spin-polarised): 79 s (1 k-point for the optics, 20 empty bands) and 24 min (49 empty bands, k·p interpolation between the k-points) on 16 vCPUs (Intel Xeon).", "Together these used 7.2 vCPU-hours."]}}